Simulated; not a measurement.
{"formula": "TaNiRuZn", "space_group": "F-43m", "property": "plasma frequency and Fermi velocity", "method": {"name": "r²SCAN", "program": "The DFT code and BoltzTraP2 26.3.1", "known_error": "In our tests on 28 metals, its plasma frequencies missed the measured ones by 13% in the median and were mostly too high, most of all in the magnets Fe and FeSn, at 1.7 and 2.6 times the measured."}, "notes": ["BoltzTraP2 interpolated the bands from 120 irreducible k-points. The sums over the Fermi surface are at 300 K, without spin–orbit coupling. The plasma frequency is Drude's, unscreened. All electrons are taken to have one mean free path λ, which isn't calculated. Correlations that make electrons heavier are left out.", "These are the figures of the magnetic order that is given, and can change much with that order."], "caution": "The crystal's structure or ground state is in some doubt; see the notes after the results.", "structure": {"cell": {"a": 6.048}, "sites": [["Ta", "4a", 0, 0, 0], ["Ni", "4c", 0.25, 0.25, 0.25], ["Ru", "4d", 0.75, 0.75, 0.75], ["Zn", "4b", 0.5, 0.5, 0.5]], "relaxed_in": "r²SCAN", "starting_structure": "a calculated one from the Open Quantum Materials Database"}, "values": {"plasma_frequency_eV": 4.3, "rms_fermi_velocity_1e5_m_per_s": 3.83, "resistivity_times_mean_free_path_1e-16_ohm_m2": 10.8, "spin_polarisation_of_current_percent": 19}, "ground_state": {"method": "r²SCAN", "program": "dft", "energy_above_hull_meV_per_atom": 83, "magnetic_order": "ferromagnetic", "kind_of_order_is_decided_in_this_method": false}, "notes_on_the_results": {"notes": ["The mean plasma frequency is 3.32 eV for the majority spin and 2.73 eV for the minority spin, which add in squares. In these sums the two spins have 0.30 and 0.36 states per eV and atom, with root-mean-square velocities of 4.40 and 3.29 × 10⁵ m/s. With one relaxation time, the current's spin polarisation is 19%, in favour of the majority spin.", "The remaining notes are on the crystal's structure and ground state.", "The magnetic order is undecided, since the lowest states are too close to rank with confidence. DFT often gives a metal weak moments that the real one lacks, so this one's may not be real."]}, "run_times": {"this_property": ["r²SCAN single point with band energies, 3 runs (4 atoms, 16×16×16 k-mesh, spin-polarised): from 33 s (bands at 56 k-points) to 52 s (bands at 320 k-points) on 4 vCPUs (Intel Xeon), summing to 2.0 min.", "BoltzTraP2, band interpolation and Boltzmann transport, 2 runs (4 atoms, 7 bands): 5 s (56 irreducible k-points) and 5 s (120 irreducible k-points) on 4 vCPUs (AMD EPYC).", "Together these used 8.8 vCPU-minutes."]}}